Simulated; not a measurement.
{"formula": "Mo5Ge3", "space_group": "P6_3/mcm", "property": "relaxed structure and ground state", "method": {"name": "revPBE+D3", "program": "dft", "in_general": "The crystal is relaxed with density functional theory in a plane-wave PAW code, using revPBE+D3, with spin. That is revPBE, a GGA functional, with the D3(BJ) correction for dispersion forces. DFT starts from a learned potential's guess (PET-MAD or PET-OMat) where that lies near the starting structure, and from the starting structure too where the guess goes far. A few collinear magnetic orders are tried wherever a moment survives, and the relaxation keeps the starting symmetry unless such an order lowers it. All this is at 0 K, for perfectly ordered crystals, without zero-point energy, spin–orbit coupling or a Hubbard U."}, "structure": {"cell": {"a": 7.343, "c": 5.056}, "sites": [["Mo", "4d", "1/3", "2/3", 0], ["Mo", "6g", 0.2315, 0, 0.25], ["Ge", "6g", 0.6049, 0, 0.25]], "relaxed_in": "revPBE+D3", "starting_structure": "a calculated one from the Materials Project", "before_relaxation": {"space_group": "P6_3/mcm", "cell": {"a": 7.478, "c": 5.129}, "sites": [["Mo", "4d", "1/3", "2/3", 0], ["Mo", "6g", 0.2328, 0, 0.25], ["Ge", "6g", 0.6074, 0, 0.25]]}}, "values": {"volume_Å3_per_atom": 14.75, "density_g_per_cm3": 9.81, "formation_energy_eV_per_atom": -0.111, "band_gap_eV": 0.0, "magnetic_order": "none"}, "notes_on_the_results": {"notes": ["Relaxed Mo₅Ge₃: space group P6_3/mcm, 16 atoms in the primitive cell, 14.75 Å³ per atom, 9.81 g/cm³", "Neighbours: Mo1 has 8 Mo (2 at 2.53 and 6 at 3.16 Å) and 6 Ge at 2.59 Å. Mo2 has 5 Ge (2 at 2.52, 1 at 2.74 and 2 at 2.80 Å) and 10 Mo (2 at 2.94, 4 at 3.05 and 4 at 3.16 Å). Ge has 9 Mo at 2.52 to 2.80 Å and 2 Ge at 2.96 Å.", "Formation energy: −0.111 eV per atom, from bcc Mo (space group Im-3m) and Ge (space group Fd-3m).", "Magnetism: no moments. No lower state came from starting with parallel or opposed spins.", "Band gap (revPBE+D3): none, so it is a metal. The density of states at the Fermi level, averaged over about 0.1 eV, is 0.90 per eV per atom."]}, "run_times": {"this_calculation": ["The learned potential PET-MAD, first guess at the structure, which DFT may not use (16 atoms): 16 s on 4 vCPUs (Intel Xeon).", "revPBE+D3 single point, 14 runs (16 atoms): from 8 s (45 k-points, spin-polarised) to 45 s (175 k-points, spin-polarised, light settings) on 4 vCPUs, summing to 4.2 min.", "revPBE+D3 single point, 5 runs (spin-polarised, light settings): from 14 s (16 atoms, 175 k-points) to 32 s (32 atoms, 126 k-points) on 16 vCPUs, summing to 1.8 min.", "revPBE+D3 relaxation (16 atoms, 200 k-points, 5 steps): 15 s on 4 vCPUs (AMD EPYC).", "revPBE+D3 single point with band energies (16 atoms, 216 k-points, bands at 104 k-points): 8 s on 16 vCPUs (AMD EPYC).", "s-dftd3, D3 dispersion energies at several volumes (16 atoms): 1 s on 4 vCPUs (AMD EPYC).", "Together these used 49 vCPU-minutes."]}}